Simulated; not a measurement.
{"formula": "YPt", "space_group": "Pnma", "property": "Raman spectrum", "method": {"name": "harmonic modes at Γ, from force constants by perturbation theory in r²SCAN", "program": "The DFT code, with our own scripts for the modes and their symmetries", "known_error": "In our tests on 8 metals, half of 23 measured Raman lines were met within 2.1%, but three were 13 to 15% off."}, "notes": ["The lines' areas aren't calculated.", "The k-points can move a metal's low modes far: in our tests a denser mesh raised one by half in one metal, and made a large imaginary one real in another.", "The values leave out spin–orbit coupling."], "caution": "Some of these results are doubtful; see the notes after them.", "structure": {"cell": {"a": 7.079, "b": 4.489, "c": 5.555}, "sites": [["Y", "4c", 0.1823, 0.25, 0.1405], ["Pt", "4c", 0.0433, 0.25, 0.6535]], "relaxed_in": "r²SCAN", "starting_structure": "a calculated one from the Materials Project"}, "values": {"lines_allowed_by_symmetry": 12, "strongest_line_cm-1": null, "strongest_line_percent_of_area": null, "strongest_line_efficiency_1e-9_per_cm_per_sr": null, "total_efficiency_1e-9_per_cm_per_sr": null, "lines": [{"frequency_cm-1": 74, "symmetry": "Ag", "kinetic_energy_and_motion": "Pt 90%"}, {"frequency_cm-1": 79, "symmetry": "B2g", "kinetic_energy_and_motion": "Pt 96%"}, {"frequency_cm-1": 86, "symmetry": "Ag", "kinetic_energy_and_motion": "Pt 75%, Y 25%"}, {"frequency_cm-1": 98, "symmetry": "B2g", "kinetic_energy_and_motion": "Pt 94%"}, {"frequency_cm-1": 99, "symmetry": "B1g", "kinetic_energy_and_motion": "Pt 82%, Y 18%"}, {"frequency_cm-1": 112, "symmetry": "B3g", "kinetic_energy_and_motion": "Pt 97%"}, {"frequency_cm-1": 118, "symmetry": "B3g", "kinetic_energy_and_motion": "Y 97%"}, {"frequency_cm-1": 135, "symmetry": "Ag", "kinetic_energy_and_motion": "Y 71%, Pt 29%"}, {"frequency_cm-1": 137, "symmetry": "Ag", "kinetic_energy_and_motion": "Y 93%"}, {"frequency_cm-1": 157, "symmetry": "B1g", "kinetic_energy_and_motion": "Y 82%, Pt 18%"}, {"frequency_cm-1": 172, "symmetry": "B2g", "kinetic_energy_and_motion": "Y 92%"}, {"frequency_cm-1": 182, "symmetry": "B2g", "kinetic_energy_and_motion": "Y 98%"}], "optical_modes_by_where_symmetry_allows_them": {"Raman": "4Ag + 2B1g + 4B2g + 2B3g", "infrared": "3B1u + B2u + 3B3u", "neither Raman nor infrared": "2Au"}}, "ground_state": {"method": "r²SCAN", "program": "dft", "energy_above_hull_meV_per_atom": 0, "magnetic_order": "none"}, "notes_on_the_results": {"notes": ["In r²SCAN the crystal has no gap, so any laser would be in resonance.", "A separate calculation of its harmonic spectrum, by frozen waves, found no imaginary mode at its own wavevectors."]}, "run_times": {"this_property": ["r²SCAN DFPT Γ-point phonons with their ground state (8 atoms, 480 k-points): 9.6 min on 16 vCPUs (AMD EPYC)."]}}